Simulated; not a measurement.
{"formula": "C15H9BrClN2O3Re", "space_group": "P-1", "property": "electric field gradients and quadrupole couplings", "method": {"name": "r²SCAN+rVV10", "program": "dft", "known_error": "In our tests on 74 crystals, 83 quadrupole couplings of various elements lay typically 10% from the measured ones, and within 25% four times in five, though small ones can be far off."}, "notes": ["The gradients are for atoms at rest. Vzz is the tensor's principal value of largest size. A coupling is the size of eQVzz/h, for the isotope's tabulated quadrupole moment Q (Stone, IAEA, INDC(NDS)-0833, 2021). A site's number counts its element's sites in the structure's order. The gradients are calculated with harder PAW data than usual, which can change the gradients at elements other than Re by about a tenth.", "Spin–orbit coupling is left out, which can move the gradients at and beside Re. In our tests it moved some heavy elements' by next to nothing, and Bi's in Bi₂Se₃ by over half.", "Our tests had no ²H, and no ¹⁴N in a molecule. Where water or a CH₃, NH₃ or NH₄ group turns, a measured coupling is an average, and can be far smaller."], "caution": "Some of these results are doubtful; see the notes after them.", "structure": {"cell": {"a": 8.602, "b": 8.731, "c": 10.673, "alpha": 77.02, "beta": 82.77, "gamma": 82.75}, "sites": [["N", "2i", 0.001, 0.3252, 0.302], ["N", "2i", 0.2686, 0.1795, 0.215], ["H", "2i", 0.1234, 0.0345, 0.6673], ["H", "2i", 0.1293, 0.4783, 0.6475], ["H", "2i", 0.1576, 0.9743, 0.244], ["H", "2i", 0.2544, 0.8556, 0.0269], ["H", "2i", 0.3738, 0.8926, 0.5843], ["H", "2i", 0.3728, 0.6097, 0.5736], ["H", "2i", 0.3683, 0.2554, 0.7284], ["H", "2i", 0.3797, 0.8905, 0.334], ["H", "2i", 0.4887, 0.2885, 0.0316], ["Re", "2i", 0.2254, 0.423, 0.2409], ["C", "2i", 0.0013, 0.1713, 0.2964], ["C", "2i", 0.1307, 0.9109, 0.6634], ["C", "2i", 0.132, 0.6005, 0.6524], ["C", "2i", 0.1488, 0.0978, 0.2492], ["C", "2i", 0.1605, 0.6149, 0.2972], ["C", "2i", 0.1717, 0.5224, 0.0717], ["C", "2i", 0.2685, 0.8324, 0.6163], ["C", "2i", 0.2684, 0.6753, 0.6106], ["C", "2i", 0.299, 0.0646, 0.8823], ["C", "2i", 0.336, 0.9109, 0.9492], ["C", "2i", 0.4007, 0.137, 0.7811], ["C", "2i", 0.4162, 0.0979, 0.1839], ["C", "2i", 0.433, 0.4857, 0.1922], ["C", "2i", 0.4573, 0.9448, 0.2525], ["C", "2i", 0.4786, 0.8296, 0.9153], ["O", "2i", 0.1172, 0.7279, 0.3366], ["O", "2i", 0.1416, 0.5909, 0.9702], ["O", "2i", 0.4418, 0.4748, 0.8387], ["Br", "2i", 0.2976, 0.2843, 0.4753], ["Cl", "2i", 0.1227, 0.1703, 0.924]], "relaxed_in": "r²SCAN+rVV10", "starting_structure": "a measured one from the Crystallography Open Database"}, "values": {"sites": {"N1": {"Vzz_1e21_V_per_m2": -5.24, "asymmetry": 0.07, "isotope": "14N", "quadrupole_coupling_size_MHz": 2.59, "highest_NQR_line_MHz": 1.98}, "N2": {"Vzz_1e21_V_per_m2": -4.94, "asymmetry": 0.09, "isotope": "14N", "quadrupole_coupling_size_MHz": 2.44, "highest_NQR_line_MHz": 1.88}, "H1": {"Vzz_1e21_V_per_m2": 2.71, "asymmetry": 0.06, "isotope": "2H", "quadrupole_coupling_size_MHz": 0.187, "highest_NQR_line_MHz": 0.143}, "H2": {"Vzz_1e21_V_per_m2": 2.67, "asymmetry": 0.08, "isotope": "2H", "quadrupole_coupling_size_MHz": 0.184, "highest_NQR_line_MHz": 0.142}, "H3": {"Vzz_1e21_V_per_m2": 2.62, "asymmetry": 0.07, "isotope": "2H", "quadrupole_coupling_size_MHz": 0.181, "highest_NQR_line_MHz": 0.139}, "H4": {"Vzz_1e21_V_per_m2": 2.8, "asymmetry": 0.07, "isotope": "2H", "quadrupole_coupling_size_MHz": 0.194, "highest_NQR_line_MHz": 0.149}, "H5": {"Vzz_1e21_V_per_m2": 2.71, "asymmetry": 0.03, "isotope": "2H", "quadrupole_coupling_size_MHz": 0.187, "highest_NQR_line_MHz": 0.142}, "H6": {"Vzz_1e21_V_per_m2": 2.73, "asymmetry": 0.04, "isotope": "2H", "quadrupole_coupling_size_MHz": 0.189, "highest_NQR_line_MHz": 0.143}, "H7": {"Vzz_1e21_V_per_m2": 2.79, "asymmetry": 0.07, "isotope": "2H", "quadrupole_coupling_size_MHz": 0.193, "highest_NQR_line_MHz": 0.148}, "H8": {"Vzz_1e21_V_per_m2": 2.76, "asymmetry": 0.08, "isotope": "2H", "quadrupole_coupling_size_MHz": 0.191, "highest_NQR_line_MHz": 0.147}, "H9": {"Vzz_1e21_V_per_m2": 2.77, "asymmetry": 0.07, "isotope": "2H", "quadrupole_coupling_size_MHz": 0.191, "highest_NQR_line_MHz": 0.147}, "Re": {"Vzz_1e21_V_per_m2": 14.0, "asymmetry": 0.51, "Vzz_axis": "towards a neighbouring C", "isotope": "187Re", "quadrupole_coupling_size_MHz": 658, "highest_NQR_line_MHz": 189}, "C1": {"Vzz_1e21_V_per_m2": -2.71, "asymmetry": 0.96}, "C2": {"Vzz_1e21_V_per_m2": 4.18, "asymmetry": 0.14}, "C3": {"Vzz_1e21_V_per_m2": 3.8, "asymmetry": 0.74}, "C4": {"Vzz_1e21_V_per_m2": 4.14, "asymmetry": 0.34}, "C5": {"Vzz_1e21_V_per_m2": -7.26, "asymmetry": 0.04}, "C6": {"Vzz_1e21_V_per_m2": -7.12, "asymmetry": 0.04}, "C7": {"Vzz_1e21_V_per_m2": 4.59, "asymmetry": 0.03}, "C8": {"Vzz_1e21_V_per_m2": 4.15, "asymmetry": 0.07}, "C9": {"Vzz_1e21_V_per_m2": -4.1, "asymmetry": 0.39}, "C10": {"Vzz_1e21_V_per_m2": 3.15, "asymmetry": 0.17}, "C11": {"Vzz_1e21_V_per_m2": 3.43, "asymmetry": 0.19}, "C12": {"Vzz_1e21_V_per_m2": -3.11, "asymmetry": 0.33}, "C13": {"Vzz_1e21_V_per_m2": -7.37, "asymmetry": 0.02}, "C14": {"Vzz_1e21_V_per_m2": 3.25, "asymmetry": 0.18}, "C15": {"Vzz_1e21_V_per_m2": 3.51, "asymmetry": 0.1}, "O1": {"Vzz_1e21_V_per_m2": -0.75, "asymmetry": 0.38, "isotope": "17O", "quadrupole_coupling_size_MHz": 0.463, "highest_NQR_line_MHz": 0.135}, "O2": {"Vzz_1e21_V_per_m2": -0.71, "asymmetry": 0.65, "isotope": "17O", "quadrupole_coupling_size_MHz": 0.439, "highest_NQR_line_MHz": 0.123}, "O3": {"Vzz_1e21_V_per_m2": -0.3, "asymmetry": 0.75, "isotope": "17O", "quadrupole_coupling_size_MHz": 0.189, "highest_NQR_line_MHz": 0.052}, "Br": {"Vzz_1e21_V_per_m2": 29.8, "asymmetry": 0.03, "isotope": "79Br", "quadrupole_coupling_size_MHz": 222, "highest_NQR_line_MHz": 111}, "Cl": {"Vzz_1e21_V_per_m2": 34.5, "asymmetry": 0.14, "isotope": "35Cl", "quadrupole_coupling_size_MHz": 68.2, "highest_NQR_line_MHz": 34.2}}}, "ground_state": {"method": "r²SCAN+rVV10", "program": "dft", "energy_above_hull_meV_per_atom": 268, "magnetic_order": "none"}, "notes_on_the_results": {"notes": ["By Löwdin's projections, Re's d orbitals hold 5.84 electrons, and dxy + dx²−y² − (dxz + dyz)/2 − dz² is −0.03, with z along the axis of Vzz. These counts move charge from anions to cations, so they compare only between sites with like neighbours, and to about 0.03 electron. A positive imbalance makes Vzz more positive, but uneven p orbitals, which aren't counted, often outweigh it.", "Where the asymmetry is near 1, Vzz's sign and axis say little.", "The remaining notes are on the crystal's structure and ground state.", "In our tests on crystals of molecules, so narrow a gap in r²SCAN+rVV10 was typically 25 to 40% narrower than HSE06's."]}, "run_times": {"this_property": ["r²SCAN+rVV10 single point with electric field gradients (64 atoms, 60 k-points, 800 eV cutoff): 2.5 min on 16 vCPUs (Intel Xeon).", "r²SCAN+rVV10 single point (64 atoms, 60 k-points): 40 s on 16 vCPUs (AMD EPYC).", "Together these used 51 vCPU-minutes."]}}